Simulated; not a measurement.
{"solid": "VSi2", "about": "A crystal that was calculated as a possible film or rival in conductors' atomic layer deposition. It may be unstable, or no solid at these temperatures. It was relaxed from 2 structures of databases, of which the lowest goes on, with no shaking. No other forms were searched, so this needn't be the lowest or the usual one.", "method": "Plane-wave PAW DFT, with no Hubbard U or spin–orbit coupling. rev-vdW-DF2 made the structures, and the other functionals are single points on those. Each energy had a search for lower electronic states, and is extrapolated to no smearing. optB88-vdW is close kin to rev-vdW-DF2, so their agreement shows little, and RPBE has no dispersion, which leaves layered and molecular crystals strained or unbound. Every functional's thermal terms come from rev-vdW-DF2's harmonic phonons (by phonopy), at a fixed volume, with no electronic, magnetic or configurational entropy. Melting, sublimation and other changes of phase are ignored.", "lab_check": "Against 26 measured enthalpies of formation of silicides and aluminides, the mean absolute error was 0.032 eV an atom (5.9% of the mean size) in rev-vdW-DF2, 0.046 (8.6%) in r²SCAN+rVV10, 0.049 (9.1%) in optB88-vdW and 0.026 (4.8%) in RPBE. In rev-vdW-DF2, 226 differences between them of over 0.1 eV an atom (0.29 on average) were 15% off, and 100% had the right sign. So rev-vdW-DF2 met our pass mark (0.07 eV an atom and 15%, with differences under 50% off and 85% right in sign). Other solids weren't checked.", "formation_in_eV_an_atom": {"from": "solid V and solid Si", "static_energy": {"rev-vdW-DF2": -0.439, "r²SCAN+rVV10": -0.489, "optB88-vdW": -0.322, "RPBE": -0.453}, "agreement_on_that": "The methods agree on the sign, and range over 0.17 eV an atom, or 39% of their mean.", "enthalpy_at_298_K": {"rev-vdW-DF2": -0.439, "r²SCAN+rVV10": -0.49, "optB88-vdW": -0.323, "RPBE": -0.453}, "free_energy_at_200_°C": {"rev-vdW-DF2": -0.419, "r²SCAN+rVV10": -0.469, "optB88-vdW": -0.302, "RPBE": -0.432}, "free_energy_at_300_°C": {"rev-vdW-DF2": -0.414, "r²SCAN+rVV10": -0.464, "optB88-vdW": -0.297, "RPBE": -0.428}, "free_energy_at_400_°C": {"rev-vdW-DF2": -0.41, "r²SCAN+rVV10": -0.46, "optB88-vdW": -0.293, "RPBE": -0.423}}, "in_rev-vdW-DF2": {"space_group": "P6_222 (180)", "volume_in_Å³_an_atom": 12.72, "shortest_distances_in_Å": {"Si–Si": 2.479, "Si–V": 2.502, "V–V": 3.113}, "structure": {"cell": {"a_Å": 4.561, "b_Å": 4.561, "c_Å": 6.356, "alpha": 90.0, "beta": 90.0, "gamma": 120.0}, "fractional_positions": "V 0.0000 0.5000 0.1667; V 0.5000 0.5000 0.8333; V 0.5000 0.0000 0.5000; Si 0.8370 0.6739 0.5000; Si 0.1630 0.8370 0.8333; Si 0.6739 0.8370 0.1667; Si 0.1630 0.3261 0.5000; Si 0.8370 0.1630 0.8333; Si 0.3261 0.1630 0.1667"}, "other_forms": [{"space_group": "P6_422 (181)", "higher_by_eV_an_atom": 0.0}], "phonons": {"atoms_in_the_supercell": 72, "highest_in_cm⁻¹_with_no_LO–TO_splitting": 446, "zero_point_energy_in_eV_an_atom": 0.055, "entropy_at_298_K_in_J/K_a_mole_of_formula_units": 57.8}}, "moments_in_μB": {"r²SCAN+rVV10": {"largest_on_an_atom": 0.24, "net_a_formula_unit": 0.25}}, "doubts": ["Only collinear magnetic orders that fit this cell were searched."], "run_times": ["rev-vdW-DF2 relaxation of a crystal, 2 runs (9 atoms): 22 to 40 s each on 16 vCPUs (Intel Xeon).", "rev-vdW-DF2 single point, with a search for lower electronic states, 2 runs (9 atoms): 15 to 21 s each on 16 vCPUs (AMD EPYC).", "r²SCAN+rVV10 single point, with a search for lower electronic states (9 atoms): 119 s on 16 vCPUs (Intel Xeon).", "optB88-vdW single point, with a search for lower electronic states (9 atoms): 16 s on 16 vCPUs (AMD EPYC).", "RPBE single point, with a search for lower electronic states (9 atoms): 29 s on 16 vCPUs (Intel Xeon).", "rev-vdW-DF2 forces for phonopy's finite displacements, in the DFT code (72 atoms): 119 s on 16 vCPUs (AMD EPYC)."]}